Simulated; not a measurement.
{"formula": "Sr2Au4Ga3Sn", "space_group": "P-4m2", "property": "relaxed structure and formation energy", "method": {"name": "r²SCAN", "program": "our DFT code", "known_error": "On alloys and other crystals with few anions or none in our tests, it missed measured formation enthalpies by 0.05 eV per atom and volumes by 1.5% on average. Its competing phases and elements may have used any of our builds. Put on one zero, their energies agreed within 0.13 meV per atom in nine of ten, but about one magnetic run in fifty ended in another state."}, "notes": ["A learned potential took the relaxation's first steps, and DFT finished it. No distortion of lower symmetry was looked for, except any that an order of spins or orbitals brings, so the crystal may be unstable against one.", "The values with spin–orbit coupling rest on a further run, with no atom moved. All the others leave it out. In our tests on six compounds, our DFT code and VASP differed by 0.01 eV per atom on average in the coupling's effect on the formation energy.", "The hull is built from a list of measured and predicted phases of these elements, in the same method. Most of those were relaxed by a learned potential and then loosely by DFT, which in a few left the potential's cell as it was.", "In our tests the cohesive energies of 22 transition metals missed by 0.4 eV per atom on average, and a compound carries its elements' errors in proportion.", "The states at the Fermi level are averaged over about 0.1 eV.", "A label such as Au1 counts that element's sites, in the structure's order.", "The formation energy is relative to fcc Sr (ferromagnetic in r²SCAN, unlike the real metal; the moments lower that metal by about 8 meV per Sr atom), fcc Au, α-Ga and grey Sn.", "Our list of phases has no other structure of this formula, so none was compared.", "r²SCAN puts grey tin, the reference for Sn, about 0.1 eV per atom too far below white tin, the metal (against the real difference in Mehl et al., arXiv:2010.07168). So a metal's formation energy can be about 0.1 eV too high for each Sn atom, as our fit to measured intermetallics also finds, with a wide scatter. That changes its energy above the hull only where elemental Sn is a competing phase."], "structure": {"cell": {"a": 4.547, "c": 10.776}, "sites": [["Sr", "2g", 0, 0.5, 0.2424], ["Au", "1a", 0, 0, 0], ["Au", "1b", 0.5, 0.5, 0], ["Au", "2g", 0, 0.5, 0.6443], ["Ga", "1c", 0.5, 0.5, 0.5], ["Ga", "2g", 0, 0.5, 0.8809], ["Sn", "1d", 0, 0, 0.5]], "relaxed_in": "r²SCAN", "before_relaxation": {"source": "a calculated one from the Alexandria database", "space_group": "P-4m2", "cell": {"a": 4.596, "c": 10.908}, "sites": [["Sr", "2g", 0, 0.5, 0.2414], ["Au", "1a", 0, 0, 0], ["Au", "1b", 0.5, 0.5, 0], ["Au", "2g", 0, 0.5, 0.645], ["Ga", "1c", 0.5, 0.5, 0.5], ["Ga", "2g", 0, 0.5, 0.881], ["Sn", "1d", 0, 0, 0.5]]}}, "values": {"formation_energy_eV_per_atom": -0.623, "energy_above_hull_meV_per_atom": 4, "cohesive_energy_eV_per_atom": 3.53, "band_gap_eV": 0.0, "states_at_fermi_level_per_eV_per_atom": 0.39, "unenhanced_sommerfeld_coefficient_mJ_per_K2_per_mol_of_atoms": 0.91, "density_g_per_cm3": 9.62, "volume_Å3_per_atom": 22.28, "magnetic_order": "none", "formation_energy_with_spin_orbit_eV_per_atom": -0.639, "band_gap_with_spin_orbit_eV": 0.0, "states_at_fermi_level_with_spin_orbit_per_eV_per_atom": 0.39, "dimensions_of_bonding": 3, "is_polar": false, "nearest_neighbours_Å": {"Au–Ga": 2.55, "Au–Sn": 2.75, "Sr–Au": 3.44}, "neighbours": {"Sr": "8 Au (4 at 3.44 and 4 at 3.46 Å), 6 Ga (4 at 3.48 and 2 at 3.59 Å) and 2 Sn at 3.59 Å", "Au1 and Au2": "4 Ga at 2.61 Å, 4 Au at 3.22 Å and 4 Sr at 3.46 Å [distorted cuboctahedron]", "Au3": "3 Ga (1 at 2.55 and 2 at 2.75 Å), 2 Sn at 2.75 Å and 4 Sr at 3.44 Å", "Ga1": "4 Au at 2.75 Å, 4 Sn at 3.22 Å and 4 Sr at 3.59 Å [distorted cuboctahedron]", "Ga2": "5 Au (1 at 2.55 and 4 at 2.61 Å) and 4 Sr at 3.48 Å", "Sn": "4 Au at 2.75 Å, 4 Ga at 3.22 Å and 4 Sr at 3.59 Å [distorted cuboctahedron]"}, "lowest_mixture_of_other_formulas": [{"formula": "SrAu2Ga2", "space_group": "P4/nmm", "share_of_atoms": 0.5, "formation_energy_eV_per_atom": -0.64, "structure_is_from": "the Materials Project"}, {"formula": "SrAu2GaSn", "space_group": "P4/nmm", "share_of_atoms": 0.5, "formation_energy_eV_per_atom": -0.614, "structure_is_from": "OQMD"}], "energy_above_that_mixture_meV_per_atom": 4}, "notes_on_the_results": {"notes": ["No lower state came from starting with parallel spins."]}, "run_times": {"relaxation_and_ground_state": ["The learned potential PET-MAD, first guess at the structure, which DFT may not use (10 atoms): 10 s on 4 vCPUs (Intel Xeon).", "Our DFT code, r²SCAN single point, 5 runs (10 atoms): from 10 s (144 k-points, light settings) to 21 s (144 k-points, spin-polarised, light settings) on 4 vCPUs (AMD EPYC), summing to 82 s.", "Our DFT code, r²SCAN relaxation, 2 runs (10 atoms, 5 steps): 13 s (192 k-points) and 16 s (384 k-points) on 16 vCPUs (AMD EPYC).", "Our DFT code, r²SCAN single point with band energies (10 atoms, 196 k-points, bands at 121 k-points): 18 s on 16 vCPUs (AMD EPYC).", "Our DFT code, r²SCAN single point with density of states (10 atoms, 147 k-points, 1,176-point k-mesh for the density of states): 16 s on 16 vCPUs (AMD EPYC).", "Our DFT code, r²SCAN+SOC single point with density of states (10 atoms, 147 k-points, 1,176-point k-mesh for the density of states): 52 s on 16 vCPUs (AMD EPYC).", "Together these used 37 vCPU-minutes."]}}